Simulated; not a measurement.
{"formula": "TiNiSi", "space_group": "Pnma", "property": "phonon-limited electrical resistivity", "method": {"name": "An attempt at harmonic phonons and their coupling to the electrons by linear response in r²SCAN, without spin–orbit coupling, and then at the Boltzmann equation, whose result our own script scales to the converged plasma energy", "program": "dft", "known_error": "In our tests it gave 0.35 to 1.6 times the measured resistivities of 37 compounds, and typically 0.85 times. Those runs had passed the checks that this one failed."}, "notes": ["The DFT code relaxed the crystal again in r²SCAN, where its volume is the same. Linear response gave its harmonic phonons and their coupling to the electrons, on a mesh that stands for a supercell 12 Å wide. The electrons' smearing of 0.4 eV, with which the phonons were calculated, can hide a weak charge-density wave. For the sums over the Fermi surface, the phonons and their coupling were interpolated onto a much denser mesh."], "caution": "Some of these results are doubtful; see the notes after them.", "values": {"resistivity_300K_microohm_cm": null}, "structure": {"cell": {"a": 6.128, "b": 3.642, "c": 6.967}, "sites": [["Ti", "4c", 0.0218, 0.25, 0.1814], ["Ni", "4c", 0.1401, 0.25, 0.5603], ["Si", "4c", 0.2667, 0.25, 0.8787]], "relaxed_in": "r²SCAN", "starting_structure": "a measured one from the Crystallography Open Database"}, "ground_state": {"method": "r²SCAN", "program": "dft", "energy_above_hull_meV_per_atom": 0, "magnetic_order": "none"}, "notes_on_the_results": {"notes": ["No value is given. It is a semimetal or a poor metal, with a plasma energy of 1.0 eV in r²SCAN, whose few carriers depend too much on the functional and the mesh.", "The run's numbers follow all the same. They may be far off.", "By the Boltzmann equation, phonons give a perfect crystal 41.3 μΩ cm at 300 K, as the inverse of its mean conductivity. It is 54.7 along a, 30.6 along b and 46.2 along c.", "Carriers, in r²SCAN: a plasma energy of 1.01 eV, 0.09 states per eV per atom at the Fermi level, and a root mean square speed of 0.24 × 10⁶ m/s. The plasma energy is a root mean square over directions. It is 0.854 along a, 1.21 along b and 0.920 along c. The density of states is averaged over much less than 0.1 eV, and a mean over that range differs from it.", "Scattering: λ = 0.04, and λ_tr = 0.04 with each collision counted by how much it turns the current. Half of λ_tr comes from phonons under 28.2 meV. The lifetime, by Drude's formula, is 117 fs.", "In μΩ cm, the resistivity is 1207 λ_tr over the square of the plasma energy in eV, times 0.88 for how fully 300 K excites the phonons, and times 1.02 for the rest: the current favours the states that scatter least, and the bands change within kT of the Fermi level. With only the temperature and the phonons' excitation changed, as in Ziman's formula, it rises by 0.412% per K at 300 K, and falls to 3.41 μΩ cm at 77 K, where that formula errs high. Half of the resistivity at 77 K comes from phonons under 23.5 meV.", "The mean free path, weighted by the current, is 29.5 nm. A square wire 8 nm wide along b, the best of three directions at right angles, would have 96.6 μΩ cm, if its walls scatter every electron diffusely. That isn't converged, so it isn't among the values.", "By Drude's formula, the resistivity is scaled from the plasma energy on the Fermi surface's mesh to the converged one. The mean free path isn't scaled, and its change with the mesh isn't given. With an eighth of the points on the mesh for the Fermi surface, the resistivity comes out 3% lower, and changes by up to 12% along single directions, and the wire's differs by 60%. That is usually mostly the coarser mesh's own error, and no error bar. The density of states on the mesh for the Fermi surface is 9% below the converged one, so λ is probably about as much too low. The figure that is given for the states at the Fermi level is the converged one, and not the mesh's. The phonons' own mesh wasn't refined. At q = (0, 0, 0.5), q = (0, 0.5, 0.5), q = (0.5, 0, 0) and q = (0.5, 0.5, 0) in the reciprocal axes of the cell that is given, where a distortion would double the primitive cell, the phonons are merely interpolated, so an instability there could be missed.", "The remaining notes are on the crystal's structure and ground state.", "Learned potentials relaxed some other structures of this formula and put them higher, and DFT didn't calculate them, so one may still be lower."]}, "run_times": {"this_property": ["r²SCAN single point, 2 runs (12 atoms): 5 s (60 k-points) and 15 s (588 k-points) on 4 vCPUs.", "r²SCAN relaxation (12 atoms, 240 k-points, 3 steps): 12 s on 4 vCPUs (AMD EPYC 9R45).", "r²SCAN DFPT electron–phonon coupling with its ground state, Boltzmann resistivity and Eliashberg equations (12 atoms, 216 k-points, 8-point q-mesh, 4,096-point fine k- and q-mesh): 39 min on 60 vCPUs (AMD EPYC).", "Together these used 39 vCPU-hours."]}}